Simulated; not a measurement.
{"property": "capture of carriers at a defect's level", "host": "α-quartz SiO₂", "formula": "SiO2", "space_group": "P3_221", "defect": "C on a site of Si next to Ge on a site of Si", "symbol": "C_Si–Ge_Si", "level": "(-1/-2)", "series": ["Capture at the levels of C_Si–Ge_Si in α-quartz SiO₂", "Capture at the (-1/-2) level of C_Si in α-quartz SiO₂, alone and with a neighbouring defect", "Capture at the (-1/-2) level of Ge_Si in α-quartz SiO₂, alone and with a neighbouring defect"], "method": "Every value is calculated by DFT, and not measured, in our plane-wave PAW DFT code. Each is under its method's name: the screened hybrid HSE06; DD-r²SCAN, which is r²SCAN with a share of 1/ε∞ = 0.417 of unscreened exact exchange; the middle-range hybrid HISS; or plain r²SCAN, whose gap is too narrow. The cell has 144 sites, on r²SCAN's lattice, with one mean-value k-point and smooth cutoffs centred on 510 eV (HSE06 and HISS) and 540 eV (DD-r²SCAN and r²SCAN). Each charge's start came from a search of many sites, shapes and spins in r²SCAN and HSE06, on an earlier build. HSE06 relaxed those starts. To find two states that a downhill path joins, one charge's structure is then given the other charge and relaxed. Each method relaxed both states at those spins, and followed each along the line through the minima, with closed shells kept unpolarised. Lower electronic states were searched for at both minima's structures, and not at the other points. The points take a looser SCF tolerance than the default, which moved a test's energy by under 0.2 meV. Where the carrier leaves its orbital on the defect, the difference of the two curves is extended as a straight line. Levels have Kumagai and Oba's correction (Phys. Rev. B 89, 195205), and count from that method's own band edges. The ions beyond the cell are added, as a second vibration that a point charge displaces, to the relaxation energies, Huang–Rhys factors, light, barriers and cross-sections. Cross-sections follow Alkauskas, Yan and Van de Walle (Phys. Rev. B 90, 075202), on each method's anharmonic curves. All take HSE06's electron–phonon coupling with the bands within 26 meV of the edge, uncorrected for the cell's charge, and a point charge's Sommerfeld factor at HSE06's harmonic mean mass. That analysis is by our own code. There is no spin–orbit coupling, dispersion term, vibrational entropy or narrowing of the gap by vibrations.", "lab_check": {"result": "This kind missed most of the marks that were set before it was compared with measurements. Only its levels passed. The figures are HSE06's, mostly for Si, Ge and GaN, and no gate oxide or silicon nitride was checked.", "levels": "Passed in HSE06 and DD-r²SCAN, and missed in the other two. 55 of 57 were found, and missed by 0.13 eV on average (10% of the gap), and by up to 0.67. DD-r²SCAN's missed by 0.13, HISS's by 0.18 and r²SCAN's by 0.28. Differences within a host missed by 0.14 eV, which is 90% of their mean size, though those over 0.2 eV had the right sign in 93% of pairs. The only three in oxides (Ga₂O₃ and ZnO) were all about 0.4 eV too shallow (34 to 71% of their depth). HSE06's gaps of GaN and AlN are 8% too narrow, and the other hybrids' 5 to 16% too wide. Oxides' gaps may be further off.", "relaxation_energies": "Missed. 20 were too large by 0.17 eV on average (53% of the measured mean), as an offset and not a factor, and the other hybrids' were larger still. In GaN about 0.07 eV of that comes from how the measured ones are defined. Changes within a host were good to 28%, and those over 0.1 eV had the right sign in 96% of pairs. Ten phonon energies were 37% too low, largely as they leave out the ions beyond the cell.", "light": "Missed. All 16 energies were too low, by 0.45 eV on average (17%; DD-r²SCAN's missed by 12% and HISS's by 11%) and by up to 1.3 in ZnO, though changes over 0.2 eV within a host all had the right sign. Ten widths in GaN were within 11% on average, but their order was unreliable.", "cross_sections": "Missed badly. 30 of 44 got a value. The 16 that release under three times their relaxation energy were off by a median factor of 10, and by up to 10⁵. The other 14 were off by a median factor of about 6,000, and by up to 10¹⁰ or more, nearly all too low, as were all 7 at attractive centres.", "barriers": "Missed. The cross-sections' own had a value for only 11, which missed by 0.02 eV on average, or as much as their size. Of the 16 classical barriers on the curves, 8 were under 0.1 eV, and the rest were 0.12 to 2.3 eV. So a high barrier or a small cross-section here doesn't show that the real capture is slow."}, "known_error": "A random sample, of 69 levels of 25 defects, was repeated in HSE06 in a cell about twice as large, at one k-point. In gaps over 2 eV the levels moved by 0.3% of the gap on average, the relaxation energies by 1.5% of their mean and the barriers by 5% of theirs. In narrower gaps those were 1.3%, 7% and 27%, the last mostly in a few cases. Cross-sections typically moved under twofold, but at worst by over 10⁵ (in Ge). By the later, fuller set of those repeats, about one in nine distances between the minima, and one in seven Huang–Rhys factors, moved by 10% or more. Searching 26 crossings in all coordinates changed their barriers by about 20% of their mean, and lowered 5 by over 0.1 eV. In a small cell, VASP's HSE06 repeated 172 sums of the two relaxation energies to 0.3% of their mean in the wider gaps, and to 0.5% in the narrower. In one more it ended in another electronic state, and was 55% higher. A barrier that rests on an extended curve is rough. Searching 61 defects again, with three times the random moves, found a lower state at 7 of their 183 stable charges (4%).", "definitions": "Q is the mass-weighted distance along the straight line from the higher charge's minimum (x = 0) to the lower's (x = 1). A charge's relaxation energy is its energy at the other's structure above its own minimum. Its phonon energy is from the cell's curvature along Q about that minimum, and its Huang–Rhys factor counts the phonons in its relaxation. A barrier on the curves is the least classical energy at which the two states meet, with the carrier at its band's edge. Tunnelling or a crossing off the line can make a real activation energy far lower, and a repulsive centre's field adds to it. Marcus's is (released − λ)²/4λ, for the mean relaxation energy λ, where the two are within twofold. A capture is inverted if it releases more than the final charge's relaxation energy. Light's energies are vertical ones, between the level and that band's edge. They're given where they lie in the gap and both charges keep the carrier on the defect, and don't show that it glows. A width is at half height, for a Gaussian. It takes one vibration along the line for all those in the cell, and so is narrower than they would give wherever soft and stiff ones both take part. A cross-section is for direct capture by many phonons alone, into one final structure, and is the coefficient over √(3kT/m), with the density-of-states mass. It leaves out capture through excited or hydrogen-like states, other vibrations, Auger capture and light, so a real one can be far larger. The carrier is taken to be in its band, though many oxides trap holes by themselves. A host's atom between the sites, with an empty site beside it, has sometimes just swung aside by about 1 Å, with its bonds whole. A small v is a vacancy.", "notes_with_values_in_HSE06_unless_they_name_another_method": ["Some of these results are doubtful; see the notes after them."], "band_gap_eV": {"HSE06": 7.82, "DD-r²SCAN": 10.58, "HISS": 8.97, "r²SCAN": 6.61}, "level_above_valence_band_eV": {"HSE06": 6.32, "DD-r²SCAN": 8.3, "HISS": 7.18, "r²SCAN": 5.38}, "distance_between_the_minima_u½Å": {"HSE06": 4.34, "DD-r²SCAN": 5.12, "HISS": 4.58, "r²SCAN": 4.26}, "longest_move_of_an_atom_Å": {"HSE06": 0.38, "DD-r²SCAN": 0.53, "HISS": 0.43, "r²SCAN": 0.34}, "part_of_each_relaxation_energy_from_ions_beyond_the_cell_eV": 0.33, "states": [{"charge": -1, "net_spin_μB": 1, "structure_in_HSE06": "One Ge lies 0.40 Å from a 4-fold site of Si, with 4 O at 1.81 to 1.98 Å. One C lies on a 4-fold site of Si, with 4 O at 1.31 to 1.43 Å. Those two atoms are 3.06 Å apart.", "relaxation_energy_eV": {"HSE06": 1.8, "DD-r²SCAN": 2.01, "HISS": 1.97, "r²SCAN": 1.72}, "phonon_energy_meV": {"HSE06": 27, "DD-r²SCAN": 26, "HISS": 28, "r²SCAN": 27}, "Huang_Rhys_factor": {"HSE06": 56.0, "DD-r²SCAN": 67.0, "HISS": 61.0, "r²SCAN": 54.0}}, {"charge": -2, "net_spin_μB": 0, "structure_in_HSE06": "One O lies between the sites, with 1 C at 1.24 Å, 4 O at 2.24 to 2.81 Å and 1 Ge at 2.35 Å. One Ge lies 0.55 Å from a 4-fold site of Si, with 4 O at 1.91 to 2.35 Å. One C lies 0.44 Å from a 4-fold site of Si, with 4 O at 1.24 to 1.49 Å. A 2-fold site of O is empty, 1.25 Å from the O, 1.30 Å from the Ge and 2.03 Å from the C.", "relaxation_energy_eV": {"HSE06": 1.9, "DD-r²SCAN": 2.09, "HISS": 2.07, "r²SCAN": 1.8}, "phonon_energy_meV": {"HSE06": 26, "DD-r²SCAN": 24, "HISS": 26, "r²SCAN": 26}, "Huang_Rhys_factor": {"HSE06": 62.0, "DD-r²SCAN": 76.0, "HISS": 70.0, "r²SCAN": 59.0}}], "electron_capture": {"reaction": "C_Si–Ge_Si(-1) + e⁻ → C_Si–Ge_Si(-2)", "centre": "repulsive", "energy_released_eV": {"HSE06": 1.5, "DD-r²SCAN": 2.28, "HISS": 1.8, "r²SCAN": 1.23}, "barrier_on_the_curves_eV": {"HSE06": 0.02, "DD-r²SCAN": 0.01, "HISS": 0.01, "r²SCAN": 0.05}, "Marcus's_barrier_eV": {"HSE06": 0.02, "DD-r²SCAN": 0.01, "HISS": 0.01, "r²SCAN": 0.04}, "emitted_light_eV": {"DD-r²SCAN": 0.2}, "absorbed_light_that_frees_the_carrier_eV": {"HSE06": 3.3, "DD-r²SCAN": 4.3, "HISS": 3.76, "r²SCAN": 2.95}, "doubts_on_the_cross_section": "A point charge overstates the repulsion of so heavy or weakly screened a carrier.", "direct_multiphonon_cross_section_at_300_K_cm²": {"HSE06": 6.2e-19, "DD-r²SCAN": 1.7e-18, "HISS": 1.1e-18, "r²SCAN": 2.3e-19}, "its_range_among_the_hybrids_in_decades": 0.4, "in_HSE06": {"coupling_eV_per_u½Å": 0.042, "coupling_taken_at": "C_Si–Ge_Si(-2)", "Sommerfeld_factor_at_300_K": 3.5e-05, "coefficient_at_300_K_cm³_per_s": 1e-11, "cross_section_cm²": {"150 K": 2.6e-20, "450 K": 2.6e-18}, "its_activation_energy_near_300_K_eV": 0.1}}, "hole_capture": {"reaction": "C_Si–Ge_Si(-2) + h⁺ → C_Si–Ge_Si(-1)", "centre": "attractive", "energy_released_eV": {"HSE06": 6.32, "DD-r²SCAN": 8.3, "HISS": 7.18, "r²SCAN": 5.38}, "barrier_rests_on_an_extended_curve_in": "HSE06 and r²SCAN", "barrier_on_the_curves_eV": {"HSE06": "over 2.5", "DD-r²SCAN": "over 2.5", "HISS": "over 2.5", "r²SCAN": "over 2.5"}, "Marcus's_barrier_eV": {"HSE06": "over 2.5", "DD-r²SCAN": "over 2.5", "HISS": "over 2.5", "r²SCAN": 1.86}, "emitted_light_eV": {"HSE06": 4.52, "DD-r²SCAN": 6.28, "HISS": 5.21, "r²SCAN": 3.66}, "its_width_at_0_K_eV": {"HSE06": 0.63, "DD-r²SCAN": 0.63, "HISS": 0.65, "r²SCAN": 0.62}, "absorbed_light_that_frees_the_carrier_eV": {"DD-r²SCAN": 10.38}, "doubts_on_the_cross_section": "In HSE06 the capture releases over three times its relaxation energy, where one vibration gives far too little, and other routes usually take over. An attractive centre often captures much faster through its hydrogen-like states.", "direct_multiphonon_cross_section_at_300_K_cm²": {"HSE06": "under 1e-24", "DD-r²SCAN": "under 1e-24", "HISS": "under 1e-24", "r²SCAN": "under 1e-24"}, "in_HSE06": {"coupling_eV_per_u½Å": 0.015, "coupling_taken_at": "C_Si–Ge_Si(-1)", "Sommerfeld_factor_at_300_K": 130.0}}, "agreement_between_methods": {"the_level_lies": {"in the gap's upper half": "HSE06, DD-r²SCAN, HISS and r²SCAN"}, "the_lower_barrier_on_the_curves_is": {"the electron's": "HSE06, DD-r²SCAN, HISS and r²SCAN"}, "the_electron's_capture_is": {"not inverted": "HSE06, HISS and r²SCAN", "inverted": "DD-r²SCAN"}, "the_hole's_capture_is": {"inverted": "HSE06, DD-r²SCAN, HISS and r²SCAN"}, "range_of_λ_among_the_hybrids_as_percent_of_its_mean": 10}, "atoms_in_HSE06": {"orbital_that_takes_the_carrier": "By Löwdin's projections at x = 0.5 and one k-point, which can make like atoms differ, it has 56% on Ge1 (mostly s), 13% on O1 (mostly p) and 10% on O7 (mostly p), and 1% on the half of the atoms that is furthest from the defect.", "bonds_and_near_distances_that_change_most_Å_from_-1_to_-2": ["O1–Ge1 1.981 → 2.354", "O6–Ge1 1.815 → 1.937", "O5–Ge1 1.806 → 1.912", "O7–Ge1 1.861 → 1.946", "O1–C1 1.311 → 1.245", "O4–C1 1.426 → 1.492"], "columns": "atom | place at x = 0, in Å from the defect's middle | move to x = 1, in Å | moments at x = 0 and 1, in μB | Bader charges likewise", "nearest_atoms": ["Ge1 | -1.20 -0.31 0.89 | 0.03 -0.21 0.08 | 0.51 0.00 | 2.03 1.47", "C1 | 1.20 0.31 -0.89 | 0.10 0.14 -0.06 | 0.02 0.00 | 2.27 2.23", "O1 | 0.48 0.47 0.19 | 0.15 0.23 -0.12 | 0.15 0.00 | -1.27 -1.34", "O2 | 1.02 1.34 -1.82 | 0.13 0.05 -0.19 | 0.01 0.00 | -1.42 -1.42", "O3 | 2.58 0.34 -0.56 | 0.14 0.04 -0.12 | 0.01 0.00 | -1.41 -1.41", "O4 | 0.95 -0.91 -1.59 | 0.04 0.06 -0.03 | 0.01 0.00 | -1.41 -1.40", "O5 | -2.39 0.43 -0.26 | 0.03 -0.04 0.02 | 0.04 0.00 | -1.52 -1.55", "O6 | -1.33 0.92 2.22 | -0.05 -0.02 0.05 | 0.04 0.00 | -1.52 -1.56", "O7 | -2.33 -1.61 1.60 | -0.37 0.09 0.04 | 0.12 0.00 | -1.54 -1.58", "O8 | -4.01 -1.03 3.58 | -0.15 -0.14 0.23 | 0.00 0.00 | -1.68 -1.68"]}, "curves_in_HSE06": {"columns": "x | Q in u½Å | the cell's energy in eV above its own minimum, of C_Si–Ge_Si(-1) | of C_Si–Ge_Si(-2). Brackets mark a point that the curve leaves out, as one charge's electrons are changing their state there or before it, and a dash one that wasn't obtained.", "points": ["-1.23 | -5.33 | 2.507 | –", "-0.88 | -3.84 | 1.382 | (4.209)", "-0.58 | -2.53 | 0.605 | (3.368)", "-0.29 | -1.28 | 0.152 | (2.488)", "0.00 | 0.00 | 0.000 | 1.569", "0.25 | 1.08 | 0.103 | 0.895", "0.50 | 2.17 | 0.396 | 0.397", "0.75 | 3.25 | 0.860 | 0.098", "1.00 | 4.34 | 1.473 | 0.000", "1.30 | 5.63 | 2.369 | 0.135", "1.63 | 7.07 | 3.557 | 0.592", "1.98 | 8.57 | 4.972 | 1.391", "2.35 | 10.18 | (6.648) | 2.592"]}, "host_crystal": {"primitive_cell_Å": ["4.9192 0.0000 0.0000", "-2.4596 4.2602 0.0000", "0.0000 0.0000 5.4160"], "supercell_matrix": [[-2, 1, 0], [-2, -3, 0], [2, 1, 2]], "nearest_image_Å": 13, "means_over_directions_in_r²SCAN": {"optical_permittivity": 2.4, "static_permittivity": 4.5, "mean_longitudinal_optical_phonon_meV": 124}, "masses_of_one_band_and_valley_in_HSE06": {"electron": {"density_of_states": 0.49, "harmonic_mean": 0.49}, "hole": {"density_of_states": 4.2, "harmonic_mean": 3.0}}}, "notes_on_the_results": {"notes_with_values_in_HSE06_unless_they_name_another_method": ["C_Si–Ge_Si(-1) is never the lowest charge (a negative U), by at least 0.20 eV: 0 and -2 are equal at 6.53 eV from the valence band's edge.", "The search for starts, in HSE06 or r²SCAN, met a state a little under its own lowest C_Si–Ge_Si(-2), at this charge or another, in which the host had rearranged further or another defect had formed. That state wasn't taken as a start.", "A level that involves a strongly relaxed state can depend on the cell. "]}, "run_times": ["HSE06 relaxation and search for lower electronic states in our DFT code, 3 runs (144 atoms): 19 to 37 s each on one H100.", "HSE06 in our DFT code: both charges' relaxations, the points of both curves, and the searches for lower electronic states (144 atoms): 154 s on one H100.", "HSE06 relaxation of the perfect supercell, and band edges in the primitive cell, in our DFT code (144 atoms): 15 s on one H200.", "HSE06 electron–phonon couplings with the band edges in our DFT code (144 atoms): 112 s on one H100.", "DD-r²SCAN in our DFT code: both charges' relaxations, the points of both curves, and the searches for lower electronic states (144 atoms): 193 s on one H100.", "DD-r²SCAN relaxation of the perfect supercell, and band edges in the primitive cell, in our DFT code (144 atoms): 14 s on one H200.", "HISS in our DFT code: both charges' relaxations, the points of both curves, and the searches for lower electronic states (144 atoms): 171 s on one H100.", "HISS relaxation of the perfect supercell, and band edges in the primitive cell, in our DFT code (144 atoms): 24 s on one H200.", "r²SCAN in our DFT code: both charges' relaxations, the points of both curves, and the searches for lower electronic states (144 atoms): 596 s on 32 vCPUs (AMD EPYC 9755).", "r²SCAN relaxation of the perfect supercell, and band edges in the primitive cell, in our DFT code (144 atoms): 10 s on 32 vCPUs (AMD EPYC)."]}